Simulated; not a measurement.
{"formula": "CuZnPdO4", "space_group": "Imma", "property": "altermagnetism and spin splitting", "method": {"name": "r²SCAN+U (U = 3 eV on Cu)", "program": "dft", "known_error": "Its classing of a given order agreed with a second analysis for all 137 antiferromagnets in our tests, so it is as sure as the calculated order and structure."}, "notes": ["These values belong to the calculated collinear order, which may well not be the real one, and another order would have others.", "In the calculated order, spins are opposed in half of the Cu–Cu pairs at 2.85 Å. The real crystal's pattern can be another.", "The remaining notes are on the crystal's structure and ground state.", "In our tests on ten oxides and oxychlorides of divalent Cu, the gap in r²SCAN with a U missed measured ones by 0.4 eV on average, and was from 1.0 too narrow to 0.4 too wide.", "r²SCAN+U can choose the wrong magnetic order, or give one to a crystal that really has none.", "Where Cu is beyond divalent, the gap and the moments can be false: r²SCAN with a U gave both to LaCuO₃, whose films are paramagnetic metals (Wang et al., arXiv:2504.07369, 2025)."], "structure": {"cell": {"a": 5.699, "b": 5.957, "c": 8.983}, "sites": [["Cu", "4c", 0.25, 0.25, 0.25], ["Zn", "4e", 0, 0.25, 0.6568], ["Pd", "4a", 0, 0, 0], ["O", "8h", 0, 0.0257, 0.223], ["O", "8i", 0.2351, 0.25, 0.9869]], "relaxed_in": "r²SCAN+U (U = 3 eV on Cu)", "starting_structure": "a calculated one from the Alexandria database"}, "values": {"is_altermagnet": false, "largest_spin_moment_within_a_sphere_μB": 0.7, "best_other_order_less_best_altermagnet_meV_per_magnetic_atom": -11}, "ground_state": {"method": "r²SCAN+U", "program": "dft", "energy_above_hull_meV_per_atom": 0, "magnetic_order": "antiferromagnetic"}, "notes_on_the_results": {"notes": ["It isn't an altermagnet, since a translation takes one spin's atoms to the other's, which makes the two spins' bands the same at every k-point. Of the orders that were searched, the best altermagnet lies 11 meV per Cu higher. That compares the best order of each sort on the structure and k-points of the search's rougher runs, and so leaves out what each gains by relaxing."]}}